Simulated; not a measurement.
{"material": "CuAl with Pt on 4 of 10 Cu sites", "family": "alloyed compounds of solder joints and wire bonds", "design": {"compound": "CuAl", "pad_additive": "Pt", "pad_percent": 40, "solder_additive": "none", "solder_percent": 10}, "formula": "Cu3Pt2Al5", "started_from": "a measured structure of the plain compound (El-Boragy et al., Journal of the Less-Common Metals 29, 133, 1972; Crystallography Open Database 9017528)", "space_group_of_that_start": "C2/m", "method": "r²SCAN, at 0 K, with the cell and atoms relaxed and without spin–orbit coupling", "check_against_measurements": {"summary": "For plain compounds the change of volume passed its check against diffraction, where differences between two missed by 1.6 percentage points (root mean square, 106 crystals), or 2.1 for those of Fe and Co (19). So did an additive's effect on it in alloys without Fe or Co, missing by 0.8 in 10 series. The heat was compared with calorimetry on 52 crystals, and on 11 additions, whose effects it missed by 3.7 kJ for each mole of atoms, against a bar of 2.5, and the energy above rivals is unchecked.", "properties": {"change of volume": {"bar": "missed, with an error in an additive's effect of 1.01 percentage points in alloys with Fe or Co, the only ones that missed, against a bar of 1 and 1.7 for predicting no change", "least_change_taken_as_resolved": "2.2 percentage points"}, "heat of reaction": {"bar": "missed, with an error in a change of 11 kJ for each mole of atoms, against a bar of 8 and 27 for predicting no change", "least_change_taken_as_resolved": "11.1 kJ/mol of atoms"}}}, "warnings": "The compound is in the lowest of the ordered structures that were tried, which isn't always the one that is known, and it may form only when hot or under pressure. Most measured compounds of Cu, Ni, Fe and Co give out more heat than is calculated, so a positive heat needn't mean that one doesn't form. The rivals are the elements and a list of binary compounds, calculated in the same way, with no solid solutions or ternary compounds. Phonons aren't tested.", "volume_change_on_forming_from_the_solid_elements_percent": 0.04, "heat_of_formation_kJ_per_mole_of_atoms": -59.49, "energy_above_its_rivals_kJ_per_mole_of_atoms": 4.81, "rivals_lowest_mixture_by_shares_of_the_atoms": {"Cu9Al4": 0.433, "Pt2Al3": 0.167, "PtAl2": 0.4}, "largest_move_of_an_atom_on_relaxing_angstrom": 0.14, "largest_strain_of_the_cells_shape_percent": 3.1, "passes_the_test_of_stability": true, "test_of_stability": "On relaxing, no atom moves by over 0.6 Å and the cell's shape strains by at most 12%. The crystal also lies at most 5 kJ for each mole of atoms above its rivals, or, if the compound without additives already lies above its own rivals, at most 5 kJ more than that.", "volume_cubic_angstrom_per_atom": 14.452, "density_g_per_cm3": 8.223, "structure_before_relaxing": {"cell_angstrom": [[6.0968, -2.0744, 0.0], [6.0968, 2.0744, 0.0], [-4.0024, 0.0, 5.7267]], "symbols": ["Cu", "Cu", "Cu", "Pt", "Pt", "Al", "Al", "Al", "Al", "Al"], "fractional_positions": [[0.0, 0.0, 0.0], [0.109, 0.109, 0.446], [0.891, 0.891, 0.554], [0.256, 0.256, 0.272], [0.744, 0.744, 0.728], [0.5, 0.5, 0.5], [0.155, 0.155, 0.853], [0.845, 0.845, 0.147], [0.382, 0.382, 0.777], [0.618, 0.618, 0.223]]}, "structure_after_relaxing": {"cell_angstrom": [[6.1178, -2.0581, 0.1627], [6.1178, 2.0581, 0.1627], [-3.8632, -0.0, 5.6365]], "symbols": ["Cu", "Cu", "Cu", "Pt", "Pt", "Al", "Al", "Al", "Al", "Al"], "fractional_positions": [[0.0, 0.0, 0.0], [0.09496, 0.09496, 0.43074], [0.90504, 0.90504, 0.56926], [0.26091, 0.26091, 0.27909], [0.73909, 0.73909, 0.72091], [0.5, 0.5, 0.5], [0.15642, 0.15642, 0.84921], [0.84358, 0.84358, 0.15079], [0.37621, 0.37621, 0.76393], [0.62379, 0.62379, 0.23607]]}, "additives_sites": "One ordered arrangement, the lowest that the learned potential PET-MAD found on relaxing candidates. It also gave the starting volume.", "unused_percentage": "Where the design's additive is \"none\", nothing is added, and the percentage beside it has no effect.", "run_times": ["search of arrangements with the learned potential PET-MAD (20 atoms): 65 s on 16 vCPUs (AMD EPYC).", "r²SCAN relaxation of the cell, 2 runs (10 atoms): 31 to 195 s each on 16 vCPUs (AMD EPYC, Intel Xeon).", "r²SCAN bands in the DFT code (10 atoms): 29 s on 16 vCPUs (Intel Xeon)."]}